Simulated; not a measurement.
{"formula": "La3ZnAlS7", "space_group": "P6_3", "property": "point defect", "of": {"defect": "interstitial H"}, "method": {"name": "HSE06 supercell at one k-point, with the atoms held where r²SCAN left them after a search in PBEsol, and corrected for its size", "program": "VASP 6.6.1, with our DFT code for the band gap and the permittivities, and pydefect 0.10.1 for the correction", "known_error": "Hydrogen's levels were 0.09 eV from measured ones on average in eight semiconductors, though in wide gaps it came out deep where a shallow state is also seen."}, "notes": ["Charges from +1 to −1 were calculated, in a supercell of 48 atoms whose images lie 10.3 Å apart. There, at one mean-value k-point, away from Γ, VASP relaxed eleven defect structures with PBEsol, and then, with r²SCAN, the best at each charge that the defect held. A relaxation stops, often at its first step in the second functional, once it is predicted to gain under 4 meV more in the first or 8 meV in the second, and that gain is counted. One that runs out of steps may have up to 50 meV left. The size correction (after Kumagai and Oba) uses a static permittivity of 14.9 to 16.4 by axis.", "Only its likeliest places were calculated, so a lower one may have been missed. Only the nearest neighbours are listed, so longer bonds may be left out.", "The remaining notes are on the crystal's structure and ground state.", "The gap in r²SCAN is typically 20 to 30% too narrow, by our tests."], "caution": "Some of these results are doubtful; see the notes after them.", "structure": {"cell": {"a": 10.277, "c": 6.118}, "sites": [["La", "6c", 0.1377, 0.3752, 0], ["Zn", "2a", 0, 0, 0.0635], ["Al", "2b", "1/3", "2/3", 0.4189], ["S", "2b", "1/3", "2/3", 0.7827], ["S", "6c", 0.0927, 0.2486, 0.5334], ["S", "6c", 0.1037, 0.5831, 0.2723]], "relaxed_in": "r²SCAN", "starting_structure": "a calculated one from the Materials Project"}, "values": {"host_band_gap_eV": 3.31, "stable_charges": [1, -1], "transition_levels": [{"charges": "+1/-1", "above_valence_band_eV": 1.99, "below_conduction_band_eV": 1.32}]}, "ground_state": {"method": "r²SCAN", "program": "our DFT code", "energy_above_hull_meV_per_atom": 7, "magnetic_order": "none"}, "notes_on_the_results": {"notes": ["VASP then ran HSE06 on four of the defect's structures and on the perfect cell, with the atoms held. Those are the states that were stable in r²SCAN or might become so, and the hybrid hasn't tested any other charge. The valence-band top is the perfect cell's highest level, moved by r²SCAN's step from its k-point to the true top, and the gap of 3.3 eV is HSE06's by our DFT code.", "As the Fermi level rises through the gap, the defect's charge goes from +1 to −1. (+1/−1) lies 1.99 eV above the valence-band top and 1.32 eV below the conduction-band bottom. It takes more than one electron at once (negative U), and there the charge 0 lies 0.85 eV higher.", "Counting from the valence-band top, the study from r²SCAN's energies, in the same gap, has (+1/−1) at 1.94 eV.", "At a charge of +1, it has 1 S at 1.38 Å. At a charge of −1, it has 2 Zn at 1.59 to 1.65 Å.", "Much of the conduction-band bottom lies on La, whose 4f levels r²SCAN misplaces, so the defect's levels are less sure than usual.", "HSE06 often makes so wide a gap too narrow, by a few tenths of an eV or, in the widest, by over 2 eV, so levels may lie further from one edge or both than is given, and one just inside the true gap may be missed.", "The remaining notes are on the crystal's structure and ground state.", "The crystal's relaxation moved far from the starting structure."]}, "run_times": {"this_property": ["Our DFT code, r²SCAN single point (24 atoms, 36 k-points): 20 s on 4 vCPUs (AMD EPYC).", "Our DFT code, HSE06 single point with band energies (24 atoms, 36 k-points, bands at 4 k-points): 4.5 min on 32 vCPUs (AMD EPYC).", "Our DFT code, r²SCAN single point with band energies (24 atoms, 45 k-points, bands at 4 k-points): 27 s on 4 vCPUs (AMD EPYC).", "Our DFT code, r²SCAN DFPT Γ-point phonons, permittivity and Born charges with their ground state (24 atoms, 45 k-points, further k-points of its own for the field's response): 2.3 min on 16 vCPUs (AMD EPYC).", "pydefect, finite-size charge corrections, 19 runs: 2 to 4 s each on 4 vCPUs, summing to 57 s.", "Its runs, timed or not, include those on the perfect crystal, and the semilocal search for the defect's structures."]}}